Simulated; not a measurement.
{"formula": "BeTe", "space_group": "P4_2/mnm", "property": "orbital make-up of the electronic states", "method": {"name": "r²SCAN, with Löwdin's projections of the states", "program": "our DFT code", "known_error": "In our tests on 61 crystals, our DFT code and VASP agreed within 0.05 eV on a centre and 1 point on a share nine times in ten, but another choice of orbitals often changes a share by 10 to 60% of itself, and typically moves a centre by 0.1 eV, or by 0.3 for an early metal's d and 0.7 for a metal's p."}, "notes": ["Our DFT code projects the states on free atoms' orbitals, made orthogonal by Löwdin's method, and our own script averages over energy, so counts and shares are approximate.", "A shell's centre is the mean energy of the middle 80% of its filled states, over all its element's atoms, and its marks are the means around their 10% and 90% points. Its count includes its share of the bonds, so a formally empty shell has one too.", "Energies are from the valence-band top, and states are counted down to −17 eV. A shell may have gaps between its marks, so its centre is a mean and needn't be a level. Weight in a distant band can pull a mark far out, and the centre too.", "The shares of the highest filled and the lowest empty state are means over any states that are degenerate with them. Those within 0.3 eV can differ, since a flatter band nearby can outweigh that state.", "These states are calculated without spin–orbit coupling, which would split Te 5p.", "The remaining notes are on the crystal's structure and ground state.", "The gap in r²SCAN is typically 20 to 30% too narrow, by our tests.", "With spin–orbit coupling a gap in r²SCAN is usually too narrow, so it needn't be nearer the real one than the gap without."], "caution": "Some of these results are doubtful; see the notes after them.", "structure": {"cell": {"a": 6.883, "c": 4.013}, "sites": [["Be", "4f", 0.1694, 0.1694, 0], ["Te", "4g", 0.1902, 0.8098, 0]], "relaxed_in": "r²SCAN", "starting_structure": "a calculated one from the Alexandria database"}, "values": {"filled_shells": {"Te 5s": {"electrons_per_atom": 1.5, "centre_eV": -11.18, "lower_mark_eV": -12.0, "upper_mark_eV": -8.9}, "Te 5p": {"electrons_per_atom": 4.1, "centre_eV": -2.74, "lower_mark_eV": -5.0, "upper_mark_eV": -1.0}}, "shares_within_0.3_eV_of_the_valence_band_top_percent": {"Te 5p": 87, "the rest": 13}, "shares_within_0.3_eV_of_the_conduction_band_bottom_percent": {"Te 5p": 7, "Te 5s": 6, "the rest": 87}, "shares_of_the_highest_filled_state_percent": {"Te 5p": 90, "the rest": 10}, "shares_of_the_lowest_empty_state_percent": {"Te 5p": 6, "Te 5s": 6, "the rest": 89}}, "ground_state": {"method": "r²SCAN", "program": "our DFT code", "energy_above_hull_meV_per_atom": 70, "magnetic_order": "none"}, "notes_on_the_results": {"notes": ["The rest of the states lies in shells that aren't named, such as most elements' outer s, or in no orbital, as between the atoms. At the conduction-band bottom it is so large that the named shells are a poor description.", "The remaining notes are on the crystal's structure and ground state.", "The crystal lies 70 meV per atom above another structure of this formula, one from the Materials Project in space group F-43m."]}, "run_times": {"this_property": ["Our DFT code, r²SCAN single point with density of states (8 atoms, 96 k-points, 896-point k-mesh for the density of states): 7 s on 16 vCPUs (AMD EPYC)."]}}